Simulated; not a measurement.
{"formula": "Cs2LiScI6", "space_group": "P-3m1", "property": "Seebeck coefficient against doping and temperature", "of": {"carriers": "electrons"}, "method": {"name": "Boltzmann equation at a constant relaxation time, on r²SCAN's bands with spin–orbit coupling and without rVV10", "program": "The DFT code and BoltzTraP2 26.3.1", "known_error": "In our only tests with gaps over 1 eV in r²SCAN, on three oxides and TiCoSb, whose gaps reach 2.2 eV, it fell short of all 14 measured coefficients, typically by a third."}, "notes": ["BoltzTraP2 interpolated the bands from 59 k-points that symmetry leaves distinct, and misses further points near the edges by about 2 meV.", "Each mass is that of one parabolic band with as many electrons and the same conductivity or Seebeck coefficient.", "The values without an axis are for grains of all orientations side by side.", "While one sign of carrier conducts, the coefficient depends on how the relaxation time changes with energy, and not on its length. The second set of values has scattering in proportion to the density of states, which in doped crystals missed measurements by more, nearly always falling short, and sometimes had the wrong sign.", "The highest power factor is sought among the dopings of 10¹⁷ to 10²¹ per cm³ that give the coefficient the carriers' own sign, and leave the Fermi level within 0.5 eV of the gap.", "Doping only moves the Fermi level in the static crystal's bands, which is crude at 10²¹ per cm³. Phonon drag and polarons are left out, and whether the crystal can be so doped or so heated isn't calculated.", "The remaining notes are on the crystal's structure and ground state.", "The gap of a halide in r²SCAN+rVV10 is typically 25 to 35% too narrow, by our tests."], "values": {"net_doping_per_cm3": [1e+18, 1e+19, 1e+20, 1e+21], "seebeck_coefficient_microvolt_per_K": {"300 K": [-614, -417, -234, -100], "600 K": [-731, -533, -337, -155], "900 K": [-776, -577, -379, -185]}, "seebeck_coefficient_with_scattering_by_density_of_states_microvolt_per_K": {"300 K": [-517, -321, -136, -8], "600 K": [-640, -442, -246, -74], "900 K": [-705, -507, -310, -122]}, "seebeck_coefficient_by_axis_microvolt_per_K": {"a": {"300 K": [-613, -416, -234, -113], "600 K": [-743, -545, -349, -169], "900 K": [-787, -589, -391, -196]}, "c": {"300 K": [-616, -419, -233, -77], "600 K": [-709, -510, -313, -122], "900 K": [-748, -550, -352, -154]}}, "conductivity_over_relaxation_time_1e18_per_ohm_m_s": {"300 K": [0.0093, 0.092, 0.85, 5.6], "600 K": [0.0051, 0.05, 0.49, 3.9], "900 K": [0.0034, 0.034, 0.33, 2.9]}, "conductivity_over_relaxation_time_by_axis_1e18_per_ohm_m_s": {"a": {"300 K": [0.0089, 0.088, 0.81, 5.4], "600 K": [0.0051, 0.05, 0.49, 4.1], "900 K": [0.0036, 0.036, 0.35, 3.1]}, "c": {"300 K": [0.01, 0.1, 0.95, 6.1], "600 K": [0.0051, 0.051, 0.49, 3.6], "900 K": [0.003, 0.03, 0.29, 2.4]}}, "fermi_level_above_the_conduction_band_bottom_eV": {"300 K": [-0.12, -0.06, 0.01, 0.09], "600 K": [-0.32, -0.2, -0.08, 0.05], "900 K": [-0.55, -0.37, -0.19, 0.0]}, "conductivity_mass_in_electron_masses": {"300 K": [3.0, 3.0, 3.3, 5.0], "600 K": [5.6, 5.6, 5.7, 7.2], "900 K": [8.3, 8.3, 8.5, 9.8]}, "seebeck_mass_in_electron_masses": {"300 K": [2.5, 2.6, 2.8, 3.6], "600 K": [3.2, 3.2, 3.2, 3.2], "900 K": [3.0, 3.0, 3.0, 2.8]}, "highest_power_factor_over_relaxation_time_1e10_W_per_m_K2_s": {"300 K": 6.2, "600 K": 9.6, "900 K": 9.8}, "doping_at_that_power_factor_per_cm3": {"300 K": 5e+20, "600 K": 7e+20, "900 K": 9e+20}, "seebeck_coefficient_at_that_power_factor_microvolt_per_K": {"300 K": -133, "600 K": -181, "900 K": -194}, "gap_of_these_bands_eV": 2.39}, "structure": {"cell": {"a": 8.154, "c": 6.892}, "sites": [["Cs", "2d", "1/3", "2/3", 0.2553], ["Li", "1a", 0, 0, 0], ["Sc", "1b", 0, 0, 0.5], ["I", "6i", 0.166, 0.834, 0.7437]], "relaxed_in": "r²SCAN+rVV10", "starting_structure": "a calculated one from the Materials Cloud three-dimensional crystals database, as copied in the data set Massive Atomic Diversity"}, "ground_state": {"method": "r²SCAN+rVV10", "program": "dft", "energy_above_hull_meV_per_atom": 0, "magnetic_order": "none"}, "notes_on_the_results": {"notes": ["The bands have a gap of 2.39 eV, against a gap of 2.49 eV without spin–orbit coupling.", "Within 0.3 eV of their bottom, the conduction bands have minima at Γ (one valley), at L (3 valleys, 0.12 eV higher), at A (one valley, 0.16 eV higher) and at A (one valley, 0.19 eV higher). Valleys with a barrier of under 15 meV between them count as one."]}, "run_times": {"this_property": ["r²SCAN single point, 2 runs (10 atoms): 11 s (36 k-points) and 15 s (150 k-points) on 4 vCPUs (AMD EPYC).", "r²SCAN single point with band energies, 2 runs (10 atoms, 36 k-points): 9 s (bands at 4 k-points) and 21 s (bands at 50 k-points) on 4 vCPUs (AMD EPYC).", "r²SCAN+SOC single point with band energies, 2 runs (10 atoms, 36 k-points): 14 s (bands at 24 k-points) and 30 s (bands at 59 k-points) on 16 vCPUs (AMD EPYC).", "BoltzTraP2, band interpolation and Boltzmann transport (10 atoms, 12 bands, 59 irreducible k-points): 3 s on 4 vCPUs (Intel Xeon).", "BoltzTraP2, band interpolation and search for valleys (10 atoms, 12 bands, 59 irreducible k-points): 2 s on 4 vCPUs (Intel Xeon).", "Together these used 16 vCPU-minutes."]}}